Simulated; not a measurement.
{"formula": "La2Te3", "space_group": "R-3c", "property": "Bader charges", "method": {"name": "r²SCAN+rVV10, with Bader's analysis of the density", "program": "our DFT code", "known_error": "In our tests on over 100 crystals, our DFT code's and VASP's mean charges of an element differed by 0.01 e in the median, and by about 0.3 e at most, in perchlorates, where our DFT code's match a calculation with all the electrons."}, "notes": ["A Bader charge is not an oxidation state: in a salt it's usually smaller, and in an alloy it also counts how the atoms share the space.", "Our own script averages the atoms' charges, and gives any maximum of the density on a bond between two like atoms of a non-metal or metalloid to those atoms.", "The values leave out spin–orbit coupling.", "The remaining notes are on the crystal's structure and ground state.", "The gap in r²SCAN+rVV10 is typically 20 to 30% too narrow, by our tests.", "With spin–orbit coupling a gap in r²SCAN+rVV10 is usually too narrow, so it needn't be nearer the real one than the gap without."], "caution": "The crystal's structure or ground state is in some doubt; see the notes after the results.", "structure": {"cell": {"a": 8.118, "c": 21.556}, "sites": [["La", "12c", 0, 0, 0.1504], ["Te", "18e", 0.3014, 0, 0.25]], "relaxed_in": "r²SCAN+rVV10", "starting_structure": "a calculated one from the Alexandria database"}, "values": {"mean_charges_e": {"La": 1.78, "Te": -1.19}, "mean_basin_volumes_Å3": {"La": 24.3, "Te": 51.8}}, "ground_state": {"method": "r²SCAN+rVV10", "program": "our DFT code", "energy_above_hull_meV_per_atom": 130, "magnetic_order": "none"}, "notes_on_the_results": {"notes": ["The remaining notes are on the crystal's structure and ground state.", "The crystal lies 130 meV per atom above another structure of this formula, one built by analogy with a form of Ce₂Te₃, in space group Pnma."]}, "run_times": {"this_property": ["Our DFT code, r²SCAN+rVV10 single point with Bader charges (10 atoms, 100 k-points): 42 s on 4 vCPUs (Intel Xeon)."]}}